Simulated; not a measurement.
{"formula": "La2MgTiO6", "space_group": "P2_1/c", "property": "electric field gradients and quadrupole couplings", "method": {"name": "r²SCAN", "program": "dft", "known_error": "In our tests on 74 crystals, 83 quadrupole couplings of various elements lay typically 10% from the measured ones, and within 25% four times in five, though small ones can be far off."}, "notes": ["The gradients are for atoms at rest. Vzz is the tensor's principal value of largest size. A coupling is the size of eQVzz/h, for the isotope's tabulated quadrupole moment Q (Stone, IAEA, INDC(NDS)-0833, 2021). A site's number counts its element's sites in the structure's order.", "The remaining notes are on the crystal's structure and ground state.", "In a wide-gap oxide of Ti, V, Nb, Ta, Mo or W, the gap in r²SCAN is typically 0 to 15% below the measured edge of absorption, by our tests."], "caution": "Some of these results are doubtful; see the notes after them.", "structure": {"cell": {"a": 5.558, "b": 5.588, "c": 9.624, "beta": 125.19}, "sites": [["La", "4e", 0.2562, 0.0323, 0.7495], ["Mg", "2a", 0, 0, 0], ["Ti", "2d", 0.5, 0, 0.5], ["O", "4e", 0.1795, 0.0172, 0.257], ["O", "4e", 0.2632, 0.7084, 0.0403], ["O", "4e", 0.3342, 0.221, 0.042]], "relaxed_in": "r²SCAN", "starting_structure": "a measured one from the Crystallography Open Database"}, "values": {"sites": {"La": {"Vzz_1e21_V_per_m2": -11.2, "asymmetry": 0.34, "Vzz_axis": "at 42° to its shortest bond (to O)", "isotope": "139La", "quadrupole_coupling_size_MHz": 55.7, "highest_NQR_line_MHz": 11.8}, "Mg": {"Vzz_1e21_V_per_m2": -0.126, "asymmetry": 0.85, "isotope": "25Mg", "quadrupole_coupling_size_MHz": 0.609, "highest_NQR_line_MHz": 0.165}, "Ti": {"Vzz_1e21_V_per_m2": -0.64, "asymmetry": 0.62, "isotope": "49Ti", "quadrupole_coupling_size_MHz": 3.82, "highest_NQR_line_MHz": 0.785}, "O1": {"Vzz_1e21_V_per_m2": -0.85, "asymmetry": 0.72, "isotope": "17O", "quadrupole_coupling_size_MHz": 0.524, "highest_NQR_line_MHz": 0.145}, "O2": {"Vzz_1e21_V_per_m2": 1.23, "asymmetry": 0.56, "isotope": "17O", "quadrupole_coupling_size_MHz": 0.76, "highest_NQR_line_MHz": 0.216}, "O3": {"Vzz_1e21_V_per_m2": 1.17, "asymmetry": 0.96, "isotope": "17O", "quadrupole_coupling_size_MHz": 0.727, "highest_NQR_line_MHz": 0.194}}}, "ground_state": {"method": "r²SCAN", "program": "dft", "energy_above_hull_meV_per_atom": 0, "magnetic_order": "none"}, "notes_on_the_results": {"notes": ["Where the asymmetry is near 1, Vzz's sign and axis say little."]}, "run_times": {"this_property": ["r²SCAN single point with electric field gradients (20 atoms, 150 k-points): 5 s on 16 vCPUs (AMD EPYC)."]}}